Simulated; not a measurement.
{"formula": "Au6ZnIn", "space_group": "P4/mmm", "property": "orbital make-up of the electronic states", "method": {"name": "r²SCAN, with Löwdin's projections of the states", "program": "our DFT code", "known_error": "In our tests on 61 crystals, our DFT code and VASP agreed within 0.05 eV on a centre and 1 point on a share nine times in ten, but another choice of orbitals often changes a share by 10 to 60% of itself, and typically moves a centre by 0.1 eV, or by 0.3 for an early metal's d and 0.7 for a metal's p."}, "notes": ["Our DFT code projects the states on free atoms' orbitals, made orthogonal by Löwdin's method, and our own script averages over energy, so counts and shares are approximate.", "A shell's centre is the mean energy of the middle 80% of its filled states, over all its element's atoms, and its marks are the means around their 10% and 90% points. Its count includes its share of the bonds, so a formally empty shell has one too.", "In our tests against measurement (in arXiv:1505.05245 and arXiv:2007.11150), r²SCAN put the d states of Zn and Cd 1.6 to 3.2 eV too high.", "Energies are from the Fermi level, and states are counted down to −12 eV, or −17 for Zn 3d, In 5s and In 5p. A shell may have gaps between its marks, so its centre is a mean and needn't be a level. Weight in a distant band can pull a mark far out, and the centre too.", "Densities of states are of both spins, and are converged to about 5%, except beside narrow peaks and in dips. Those at the Fermi level are averaged over about 0.1 eV, so beside a steep edge they take in its tail.", "These states are calculated without spin–orbit coupling, which would split Au 5d and In 5p."], "caution": "Some of these results are doubtful; see the notes after them.", "structure": {"cell": {"a": 4.113, "c": 8.296}, "sites": [["Au", "1a", 0, 0, 0], ["Au", "1b", 0, 0, 0.5], ["Au", "4i", 0, 0.5, 0.2393], ["Zn", "1c", 0.5, 0.5, 0], ["In", "1d", 0.5, 0.5, 0.5]], "relaxed_in": "r²SCAN", "starting_structure": "a calculated one from the Alexandria database"}, "values": {"filled_shells": {"Au 5d": {"electrons_per_atom": 9.7, "centre_eV": -4.76, "lower_mark_eV": -6.6, "upper_mark_eV": -2.9}, "Zn 3d": {"electrons_per_atom": 10.0, "centre_eV": -7.83, "lower_mark_eV": -8.0, "upper_mark_eV": -6.9}, "In 5s": {"electrons_per_atom": 1.4, "centre_eV": -6.18, "lower_mark_eV": -9.4, "upper_mark_eV": -1.4}, "In 5p": {"electrons_per_atom": 2.5, "centre_eV": -4.3, "lower_mark_eV": -7.9, "upper_mark_eV": -0.5}}, "states_at_the_fermi_level_per_eV_per_atom": 0.32, "mean_states_per_eV_per_atom_in_ranges_from_the_fermi_level": {"−1.5 to 0 eV": 0.28, "−0.3 to 0 eV": 0.34, "0 to 0.3 eV": 0.31, "0 to 1.5 eV": 0.27}, "shares_at_the_fermi_level_percent": {"Au 5d": 23, "In 5p": 20, "In 5s": 5, "the rest": 51}, "states_at_the_fermi_level_per_eV_per_atom_of_its_element": {"Au 5d": 0.1, "Zn 3d": 0.004, "In 5s": 0.13, "In 5p": 0.52}}, "ground_state": {"method": "r²SCAN", "program": "our DFT code", "energy_above_hull_meV_per_atom": 32, "magnetic_order": "none"}, "notes_on_the_results": {"notes": ["Within 1.5 eV of the Fermi level the density of states, per eV and atom and averaged over about 0.1 eV, is highest (0.35) at −0.80 eV. Within 1.5 eV of the Fermi level it is lowest (0.13) at −1.40 eV.", "The rest of the states lies in shells that aren't named, such as most elements' outer s, or in no orbital, as between the atoms. At the Fermi level it is so large that the named shells are a poor description. Most metals' empty p shells aren't projected on, so their neighbours' counts and shares take in part of that weight."]}, "run_times": {"this_property": ["Our DFT code, r²SCAN single point with density of states (8 atoms, 405 k-points, 2,048-point k-mesh for the density of states): 12 s on 16 vCPUs (AMD EPYC)."]}}